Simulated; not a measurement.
{"formula": "Fe2CoIr3", "space_group": "Cmmm", "property": "magnetic ground state among collinear orders", "method": {"name": "r²SCAN", "program": "dft", "known_error": "On metals of V to Ni other than oxides and halides in our tests, it told rightly whether a magnet has a net moment or is an antiferromagnet in 82 of 96, made strong magnets' net moments 14% too large on average, and gave moments to 13 of 22 that have no magnetic order. Its competing phases and elements may have used any of our builds. Put on one zero, their energies agreed within 0.13 meV per atom in nine of ten, but about one magnetic run in fifty ended in another state."}, "notes": ["The moments are spins alone, and a site's is that within a sphere whose radius is about 0.4 of its atom's shortest bond.", "A label such as Fe1 counts that element's sites, in the structure's order.", "The values with spin–orbit coupling rest on a further run, with no atom moved and the spins started along c. All the others leave it out.", "r²SCAN puts the magnetic metals Cr, Fe and Co too low in energy beside many of their compounds, so one that has been made can seem unstable, most of all where that element is among its competing phases.", "Plain r²SCAN's moments in the antiferromagnetic metals that we tested were about right where the measured ones are large, but 1 to 2 μB too high where those are about 2 μB or less. Plain r²SCAN also gives moments, small or large, to many metals that have no magnetic order."], "caution": "Some of these results are doubtful; see the notes after them.", "values": {"magnetic_order": "antiferromagnetic", "kind_of_order_is_decided_in_this_method": true, "net_moment_μB_per_formula_unit": 0.0, "site_moments_μB": {"Fe1": [3.33, -3.33], "Fe2": [3.34, -3.34], "Fe3": [3.33, -3.33], "Co": [2.22, -2.22]}, "with_spin_orbit": {"sizes_of_spin_moments_μB": {"Fe": 3.31, "Co": 2.2}}, "without_it_on_the_same_k_points": {"sizes_of_spin_moments_μB": {"Fe": 3.33, "Co": 2.22}}, "list_of_orders": [{"order": "the ground state's order (spins opposed in all of the Co–Co pairs at 2.97 Å, all of the Fe1–Fe2 pairs at 2.99 Å and all of the Co–Fe3 pairs at 2.99 Å)", "energy_meV_per_magnetic_atom": -41}, {"order": "spins opposed in half of the Co–Co pairs at 2.97 Å, none of the Fe1–Fe2 pairs at 2.99 Å and none of the Co–Fe3 pairs at 2.99 Å", "energy_meV_per_magnetic_atom": -11.4}, {"order": "spins opposed in none of the Co–Co pairs at 2.97 Å, all of the Fe1–Fe2 pairs at 2.99 Å and all of the Co–Fe3 pairs at 2.99 Å", "energy_meV_per_magnetic_atom": -3.4}, {"order": "parallel spins", "energy_meV_per_magnetic_atom": 0}, {"order": "Co opposed to Fe (spins opposed in none of the Co–Co pairs at 2.97 Å, none of the Fe1–Fe2 pairs at 2.99 Å and all of the Co–Fe3 pairs at 2.99 Å)", "energy_meV_per_magnetic_atom": 63}]}, "structure": {"cell": {"a": 4.228, "b": 12.681, "c": 5.915}, "sites": [["Fe", "2a", 0, 0, 0], ["Fe", "2d", 0, 0, 0.5], ["Fe", "4i", 0, 0.3335, 0], ["Co", "4j", 0, 0.3331, 0.5], ["Ir", "4l", 0, 0.5, 0.2506], ["Ir", "8n", 0, 0.167, 0.2513]], "relaxed_in": "r²SCAN", "starting_structure": "a calculated one from the Alexandria database"}, "ground_state": {"method": "r²SCAN", "program": "dft", "energy_above_hull_meV_per_atom": 79}, "notes_on_the_results": {"notes": ["By their coarse meshes of k-points, the list's energies can be several meV off.", "The crystal's relaxation moved far from the starting structure.", "Spins are opposed in all of the Co–Fe3 pairs at 2.96 Å and in all of the Fe1–Fe2 pairs at 2.96 Å. The spins form alternating (101) layers, 1.7 Å apart.", "This is the lowest state found from 52 collinear starts. The list's distances and energies, per Fe or Co atom, are from rougher runs with fewer k-points, on the structure relaxed from parallel spins. With the two compared states relaxed and with the full k-points, this state lies 52 meV per Fe or Co atom below parallel spins. The list leaves out further states, from +12.9 up."]}}